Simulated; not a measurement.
{"formula": "Y3Al5O12", "space_group": "Ia-3d", "property": "the elastic constants, and the bulk, shear and Young's moduli", "method": {"name": "small strains, starting from the crystal as relaxed in BEEF-vdW", "program": "VASP 6.6.1", "run_in": "BEEF-vdW", "as_run": ["VASP strained the relaxed crystal, in BEEF-vdW."], "in_general": "The cell is strained slightly along each independent direction, its atoms are relaxed, and the elastic constants are read from the stresses, in the ground state's own method and magnetic order. The moduli are Hill's means for a dense polycrystal at 0 K. They say how a perfect crystal gives at first, and nothing of when it yields or breaks. Our DFT code, VASP or ABINIT gives the forces and stresses, and our own scripts fit the constants to them. Outside our DFT code they also relax the atoms, and they correct VASP's stress for its cutoff."}, "notes": ["VASP strained the relaxed crystal, in BEEF-vdW."], "values": {"bulk_modulus_in_GPa": 167, "shear_modulus_in_GPa": 104, "Young's_modulus_in_GPa": 259}, "structure": {"cell": {"a": 12.135}, "sites": [["Y", "24c", 0.125, 0, 0.25], ["Al", "16a", 0, 0, 0], ["Al", "24d", 0.375, 0, 0.25], ["O", "96h", 0.0303, 0.05, 0.6492]], "relaxed_in": "BEEF-vdW", "starting_structure": "a measured one from the Crystallography Open Database"}, "notes_on_the_results": {"notes": ["Elastic constants in GPa (atoms relaxed under strains of about 1%): C₁₁ = 301, C₁₂ = 100, C₄₄ = 107.", "A polycrystal, by Hill's mean: bulk modulus 167 GPa, shear modulus 104 GPa, Young's modulus 259 GPa, Poisson's ratio 0.24."]}, "run_times": {"this_calculation": ["The learned potential PET-OMat, finite-difference Hessian to precondition DFT's relaxation, 2 runs (80 atoms): 36 s each on 4 vCPUs (AMD EPYC).", "VASP, BEEF-vdW relaxation in a fixed cell for the elastic constants, 2 runs (80 atoms, 3×3×3 k-mesh, 6 steps): 46 to 93 min each on 32 vCPUs.", "Together these used 74 vCPU-hours."]}}